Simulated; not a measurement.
{"formula": "Ba6Ga5N", "space_group": "R-3c", "property": "surface energy and work function", "of": {"face": "(1 0 -1 1)", "terminations": ["Ga, with Ba at 0.08 Å, Ba (out of Ba2Ga) at 0.28 Å and Ba at 1.11 Å beneath it as cut", "Ga, with Ba at 0.08 Å, BaGa (out of Ba2Ga) at 0.32 Å and Ba at 1.11 Å beneath it as cut"]}, "method": {"name": "r²SCAN on a slab", "program": "dft", "known_error": "In our r²SCAN tests, work functions were 0.2 eV too low on average and up to 0.7 (37 faces of 16 crystals), and five elements' mean surface energies within 21% of measurement; compounds' are untested."}, "notes": ["The surface stress is rough: in our test on one face of a metal, it went from 0.8 to 1.9 N/m with the mesh and the thickness.", "The cut isn't flat, but goes round some atoms.", "The cut breaks 13.4 Ba–Ga (3.47 to 3.63 Å) and 4.5 Ga–Ga (2.68 to 2.74 Å) bonds per nm², for the two new faces together.", "The slab's two sides differ, so its energy and stress are their means, and any pair of numbers is in the order of the terminations.", "The slab is bare and stoichiometric. A learned potential (PET-OMat) chose its cut and starting positions, from which r²SCAN relaxed it, with its middle held. A reconstruction may have been missed, and no other thickness was tried."], "values": {"mean_surface_energy_J_per_m2": 0.65, "work_function_eV": [2.24, 2.25], "mean_tensile_surface_stress_averaged_over_directions_N_per_m": 0.3, "outer_atoms_move_out_from_slab_middle_A": [{"Ga": -0.49}, {"Ga": -0.6}]}, "structure": {"cell": {"a": 7.904, "c": 41.942}, "sites": [["Ba", "36f", 0.0082, 0.4426, 0.2025], ["Ga", "12c", 0, 0, 0.1983], ["Ga", "18e", 0.8002, 0, 0.25], ["N", "6b", 0, 0, 0]], "relaxed_in": "r²SCAN", "starting_structure": "a calculated one from the Materials Project", "slab": {"atoms": 48, "thickness_A": 13.5, "surface_cell": {"a": 7.9, "b": 14.71, "gamma": 105.6}}}, "ground_state": {"method": "r²SCAN", "program": "dft", "energy_above_hull_meV_per_atom": 0, "magnetic_order": "none"}, "notes_on_the_results": {"notes": ["Another cut of this face gives 0.63 J/m², as the mean of its two sides.", "Another cut of this face gives 0.58 J/m²."]}, "run_times": {"this_property": ["The learned potential PET-OMat, first guess at the structure, which DFT may not use (24 atoms): 8 s on 4 vCPUs (AMD EPYC).", "The learned potential PET-OMat, screening and relaxations of candidate slabs, 3 runs (at most 112 atoms): from 79 s (1 face) to 6.0 min (12 faces) on 16 vCPUs, summing to 9.6 min.", "r²SCAN relaxation in a fixed cell, 5 runs (cell with vacuum): from 47 s (48 atoms, 15 k-points, 6 steps) to 6.6 min (96 atoms, 9 k-points, 17 steps) on 16 vCPUs, summing to 15 min.", "r²SCAN single point, 9 runs: from 61 s (48 atoms, 28 k-points, cell with vacuum) to 7.0 min (96 atoms, 16 k-points, cell with vacuum) on 16 vCPUs, summing to 24 min.", "Together these used 13 vCPU-hours.", "These runs were for 5 cuts of its faces together."]}}